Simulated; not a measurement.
{"material": "amorphous SiO₂/largely crystalline HfO₂ with an oxide layer of 50% Ce and 50% Ga", "family": "dipole layers between amorphous silica and largely crystalline hafnia", "design": {"dopant": "Ce", "codopant": "Ga", "share": 50}, "added_cations_1e14_per_cm2": {"Ce": 3.63, "Ga": 3.63}, "method": "Learned potentials made this structure. NEP89 quenched the two films, and PET-MAD relaxed them, and then, with every mass set to 25 u, melted the middle of the stack at 5000 K, held it at 3200 K for 4.5 ps, cooled it to 1400 K in 9 ps and then to 100 K, and relaxed it. r²SCAN at 500 eV (PAW, Γ point, dipole correction) then relaxed it for up to 12 steps, towards 0.12 eV/Å. Atoms tagged 0 stayed where the potentials put them, and those tagged 2 moved as one body. The undoped stacks' and crystalline oxides' values were calculated beforehand in the DFT code, with the same PAW files. A threshold shift is the vacuum step of a blank, which is the same stack with a layer of HfO₂, less this stack's.", "check_against_measurements": "This method missed its check: for six elements, differences between mean shifts were 0.32 V off, where 0.25 was allowed and predicting no change gives 0.44. That supports a large change's direction, and not its size. The other quantities are unchecked. No measured shift was compared for Ce. No measured shift was compared for Ga.", "limits": "There is no silicon channel, gate metal or fixed charge, and the layer was put at the interface by hand. The potentials have no explicit long-range electrostatics. PET-MAD's energies favour large dipoles more than r²SCAN's do, so it probably exaggerates differences between layers. The slab's free faces can set its gap. The melt's height is fixed by an assumed volume for each oxide, which the added thickness mostly repeats.", "note": "This is one small glass. Its step scatters from glass to glass by 0.6 to 1.2 V, depending on the layer, so only the mean of many is a prediction. A state's shares are as the DFT code divides it among the atoms, and another division would give other shares.", "zero_of_the_shifts": "The blank only adds HfO₂ to HfO₂, which should shift nothing, yet its vacuum step lies 0.26 ± 0.05 V from that of the stack with no layer, for an unknown cause. So the zero of these shifts is unsure by about that much, and those from the blank were mostly more negative than the measured ones. This layer's mean shift is negative from the blank and positive from the stack with no layer, so the calculation doesn't show which way it moves a threshold.", "threshold_shift_of_all_cells_V": {"mean": -0.253, "standard_error": 0.059, "cells": 126, "mean_from_the_stack_with_no_layer": 0.024}, "r2SCAN": {"vacuum_step_hafnia_less_silica_eV": -1.757, "slab_gap_eV": 1.687, "highest_filled_state_shares": {"O": 0.94, "Si": 0.01, "Hf": 0.02, "Ce": 0.02, "Ga": 0.0}, "lowest_empty_state_shares": {"O": 0.04, "Si": 0.0, "Hf": 0.0, "Ce": 0.96, "Ga": 0.0}, "threshold_shift_V": 0.462, "largest_force_left_eV_per_angstrom": 0.063, "dopants": {"Ce": {"effective_coordination_number": 5.12, "oxygen_bond_angstrom": 2.24, "share_of_its_oxygens_on_Si": 0.44, "share_of_its_oxygens_on_Hf": 0.56}, "Ga": {"effective_coordination_number": 4.03, "oxygen_bond_angstrom": 1.865, "share_of_its_oxygens_on_Si": 0.44, "share_of_its_oxygens_on_Hf": 0.56}}, "Si_O_Si_bridges": 39, "oxygens_on_one_Si": 18, "O_O_bonds": 0}, "structure_from_the_learned_potentials": {"cell_angstrom": [10.5, 10.5, 29.0], "elements": "O O Si O O O O Si O O O Si O O O Si O Si Si O O O O O O O Si O Si Si O O O Si O O Si O Si O Si O O O O Si O O Si O Si O O O O Si O O Si O O Si Si O O Si Si O Si Si O O O O Hf O O O O O O O O O Hf Hf O Hf Hf O O Hf O Hf O O O Hf O Hf Hf O O O O O O Hf Hf O O O Hf Hf O O Hf O Hf O O Hf O O O Hf O O O O Hf Hf O Hf O O O Hf O O O O Hf Hf O O Ce Ga O O O O Ce O O O O O O Ce O Ce Ga O Ga Ga", "tags": "1000100110000110010010110010011010101111100110011111001110000100111100112212111222122212111221121121212122212211121212112222122111122211211121211111111111111111111111", "positions_angstrom": [[6.414, 9.133, 9.947], [10.329, 9.98, 5.531], [3.38, 1.358, 6.234], [6.757, 5.049, 8.428], [0.928, 9.518, 9.886], [6.169, 8.656, 5.731], [4.841, 9.188, 7.913], [3.576, 8.527, 11.612], [9.697, 4.551, 16.463], [3.032, 5.545, 5.306], [8.821, 7.913, 5.607], [7.364, 7.682, 6.274], [7.902, 3.769, 6.459], [8.008, 7.104, 10.417], [2.925, 2.243, 10.43], [0.332, 0.782, 6.349], [10.494, 8.426, 7.639], [4.043, 2.098, 9.284], [10.331, 9.633, 8.728], [9.469, 2.91, 8.455], [9.127, 4.734, 10.66], [4.723, 3.605, 9.055], [3.157, 1.216, 15.013], [5.139, 0.917, 9.617], [10.488, 4.592, 6.751], [1.016, 7.548, 5.34], [8.971, 3.152, 9.996], [3.54, 8.05, 5.968], [9.413, 3.357, 6.894], [5.481, 8.133, 13.891], [9.118, 2.016, 16.346], [0.295, 0.471, 7.953], [9.801, 2.15, 11.008], [10.304, 8.426, 6.009], [7.608, 3.721, 14.779], [1.853, 0.997, 5.914], [0.74, 9.061, 11.406], [4.942, 6.586, 13.882], [1.614, 1.591, 14.652], [4.216, 7.119, 17.785], [10.244, 1.391, 12.411], [9.912, 2.078, 6.027], [6.963, 6.157, 5.971], [7.347, 2.933, 9.919], [0.916, 4.903, 9.275], [3.625, 4.202, 6.072], [1.872, 6.428, 7.471], [0.256, 7.494, 11.454], [7.691, 8.328, 9.401], [3.791, 9.262, 10.208], [6.212, 4.107, 9.624], [7.253, 1.04, 14.84], [3.558, 1.579, 7.841], [3.666, 2.724, 5.382], [4.198, 4.414, 18.073], [5.057, 9.802, 9.394], [2.173, 9.234, 12.175], [4.324, 0.111, 5.767], [2.386, 6.914, 5.988], [5.187, 4.408, 6.44], [7.48, 7.823, 7.874], [7.862, 5.751, 11.33], [4.714, 9.126, 6.312], [2.556, 3.998, 7.296], [9.294, 1.952, 13.578], [8.337, 2.253, 14.924], [5.832, 7.008, 17.441], [1.584, 4.791, 12.032], [6.7, 4.818, 6.817], [1.29, 4.928, 7.707], [6.41, 5.049, 10.951], [8.872, 9.464, 9.393], [6.21, 5.563, 23.63], [0.96, 8.317, 21.869], [1.143, 4.94, 15.917], [0.952, 5.59, 21.678], [3.865, 3.843, 13.001], [1.328, 1.889, 12.889], [3.058, 5.116, 15.228], [4.464, 8.319, 21.857], [4.463, 0.344, 21.672], [6.211, 0.313, 23.625], [6.222, 6.575, 19.005], [2.708, 5.565, 23.624], [9.713, 9.437, 22.167], [7.959, 1.6, 23.262], [0.993, 6.981, 17.649], [7.959, 6.849, 23.259], [0.742, 0.378, 19.546], [0.708, 0.28, 14.837], [2.433, 8.83, 16.081], [4.46, 1.602, 23.256], [4.459, 3.068, 21.867], [4.609, 0.233, 19.462], [6.082, 4.37, 20.062], [9.71, 8.002, 23.694], [5.49, 2.756, 16.452], [7.958, 0.154, 19.536], [6.208, 8.004, 23.681], [4.31, 5.796, 19.543], [4.46, 6.854, 23.251], [0.818, 9.527, 18.104], [6.208, 2.754, 23.691], [4.099, 2.12, 19.156], [0.956, 3.065, 21.866], [9.707, 5.56, 23.63], [7.966, 8.314, 21.869], [2.574, 8.42, 18.107], [9.706, 4.184, 22.159], [9.707, 2.752, 23.687], [6.206, 9.597, 20.072], [9.847, 4.347, 19.845], [8.072, 5.533, 19.382], [2.707, 4.185, 22.159], [9.687, 9.551, 20.08], [2.714, 8.004, 23.68], [9.682, 8.13, 18.036], [9.714, 0.312, 23.638], [9.836, 3.067, 17.921], [9.454, 1.52, 19.293], [2.708, 2.753, 23.686], [2.713, 9.437, 22.156], [7.966, 0.338, 21.681], [4.461, 5.589, 21.674], [6.432, 1.273, 18.82], [0.958, 1.601, 23.258], [2.715, 0.313, 23.623], [2.64, 4.441, 20.097], [8.411, 9.727, 17.858], [2.623, 7.002, 19.711], [5.888, 3.138, 18.387], [6.21, 4.186, 22.161], [7.957, 3.061, 21.867], [0.957, 6.851, 23.258], [9.421, 8.324, 15.893], [9.739, 6.889, 19.714], [7.958, 5.588, 21.678], [0.941, 5.785, 19.5], [1.273, 4.389, 17.916], [2.709, 9.828, 19.919], [0.956, 0.342, 21.678], [7.86, 3.803, 18.283], [6.217, 9.437, 22.156], [3.171, 5.845, 13.118], [1.22, 3.02, 15.291], [6.364, 8.445, 17.071], [7.45, 9.668, 15.765], [3.704, 10.158, 15.816], [1.303, 1.985, 18.487], [4.88, 8.808, 12.526], [0.051, 6.169, 14.737], [8.183, 5.874, 12.871], [8.457, 5.893, 15.174], [3.36, 6.944, 11.455], [6.156, 5.836, 16.346], [3.995, 10.042, 17.682], [2.158, 7.309, 13.921], [8.419, 6.558, 17.645], [10.305, 10.239, 12.17], [5.074, 4.19, 15.138], [5.073, 9.307, 14.982], [0.781, 8.54, 14.68], [0.538, 5.736, 10.84], [7.084, 8.095, 14.202], [2.69, 3.234, 18.648], [2.524, 3.142, 11.936]]}, "structure_after_r2SCAN": {"cell_angstrom": [10.5, 10.5, 29.0], "elements": "O O Si O O O O Si O O O Si O O O Si O Si Si O O O O O O O Si O Si Si O O O Si O O Si O Si O Si O O O O Si O O Si O Si O O O O Si O O Si O O Si Si O O Si Si O Si Si O O O O Hf O O O O O O O O O Hf Hf O Hf Hf O O Hf O Hf O O O Hf O Hf Hf O O O O O O Hf Hf O O O Hf Hf O O Hf O Hf O O Hf O O O Hf O O O O Hf Hf O Hf O O O Hf O O O O Hf Hf O O Ce Ga O O O O Ce O O O O O O Ce O Ce Ga O Ga Ga", "tags": "1000100110000110010010110010011010101111100110011111001110000100111100112212111222122212111221121121212122212211121212112222122111122211211121211111111111111111111111", "positions_angstrom": [[6.387, 9.125, 9.957], [10.329, 9.98, 5.531], [3.38, 1.358, 6.234], [6.757, 5.049, 8.428], [0.926, 9.44, 9.868], [6.169, 8.656, 5.731], [4.841, 9.188, 7.913], [3.396, 8.272, 11.472], [9.298, 4.04, 16.249], [3.032, 5.545, 5.306], [8.821, 7.913, 5.607], [7.364, 7.682, 6.274], [7.902, 3.769, 6.459], [7.962, 7.08, 10.4], [2.794, 2.205, 10.322], [0.332, 0.782, 6.349], [10.494, 8.426, 7.639], [4.008, 2.09, 9.284], [10.331, 9.633, 8.728], [9.469, 2.91, 8.455], [9.056, 4.675, 10.611], [4.723, 3.605, 9.055], [2.809, 0.731, 14.9], [5.029, 0.862, 9.69], [10.488, 4.592, 6.751], [1.016, 7.548, 5.34], [8.902, 3.096, 9.961], [3.54, 8.05, 5.968], [9.413, 3.357, 6.894], [5.192, 7.73, 13.763], [8.593, 1.509, 16.144], [0.295, 0.471, 7.953], [9.681, 2.029, 10.936], [10.304, 8.426, 6.009], [7.166, 3.307, 14.566], [1.853, 0.997, 5.914], [0.64, 8.929, 11.35], [4.649, 6.193, 13.758], [1.284, 1.161, 14.559], [3.767, 6.591, 17.607], [10.004, 1.172, 12.303], [9.912, 2.078, 6.027], [6.963, 6.157, 5.971], [7.285, 2.886, 9.872], [0.904, 4.87, 9.258], [3.625, 4.202, 6.072], [1.872, 6.428, 7.471], [0.098, 7.385, 11.398], [7.667, 8.332, 9.399], [3.724, 9.094, 10.14], [6.19, 4.092, 9.598], [6.894, 0.577, 14.465], [3.558, 1.579, 7.841], [3.666, 2.724, 5.382], [3.727, 3.859, 17.833], [4.998, 9.749, 9.418], [2.071, 9.055, 12.12], [4.324, 0.111, 5.767], [2.386, 6.914, 5.988], [5.187, 4.408, 6.44], [7.48, 7.823, 7.874], [7.806, 5.708, 11.273], [4.714, 9.126, 6.312], [2.556, 3.998, 7.296], [8.998, 1.684, 13.435], [7.903, 1.84, 14.687], [5.387, 6.524, 17.266], [1.298, 4.51, 12.0], [6.7, 4.818, 6.817], [1.29, 4.928, 7.707], [6.351, 5.02, 10.928], [8.863, 9.457, 9.387], [5.716, 4.97, 23.417], [0.466, 7.724, 21.656], [0.783, 4.516, 15.81], [0.458, 4.996, 21.465], [3.635, 3.548, 12.897], [1.078, 1.608, 12.828], [2.643, 4.744, 15.03], [3.97, 7.726, 21.645], [3.968, -0.25, 21.46], [5.716, -0.28, 23.412], [5.769, 6.04, 18.818], [2.213, 4.971, 23.411], [9.218, 8.844, 21.954], [7.464, 1.007, 23.05], [0.53, 6.436, 17.486], [7.465, 6.256, 23.047], [0.252, -0.164, 19.341], [0.336, -0.124, 14.691], [1.972, 8.313, 15.923], [3.966, 1.008, 23.043], [3.964, 2.474, 21.654], [4.135, -0.314, 19.272], [5.593, 3.807, 19.84], [9.216, 7.408, 23.482], [5.115, 2.233, 16.216], [7.472, -0.377, 19.35], [5.714, 7.411, 23.469], [3.851, 5.222, 19.332], [3.966, 6.26, 23.038], [0.348, 8.988, 17.91], [5.714, 2.161, 23.478], [3.636, 1.568, 18.938], [0.462, 2.471, 21.654], [9.213, 4.966, 23.417], [7.472, 7.72, 21.656], [2.116, 7.878, 17.94], [9.211, 3.59, 21.947], [9.212, 2.159, 23.474], [5.727, 9.04, 19.865], [9.365, 3.78, 19.631], [7.594, 4.975, 19.186], [2.212, 3.592, 21.947], [9.199, 8.985, 19.865], [2.219, 7.41, 23.468], [9.229, 7.612, 17.902], [9.219, -0.282, 23.426], [9.382, 2.541, 17.707], [8.98, 0.972, 19.073], [2.213, 2.16, 23.474], [2.219, 8.843, 21.943], [7.471, -0.255, 21.469], [3.967, 4.996, 21.461], [5.955, 0.711, 18.593], [0.464, 1.007, 23.046], [2.22, -0.281, 23.411], [2.18, 3.859, 19.892], [7.952, 9.209, 17.686], [2.16, 6.427, 19.528], [5.426, 2.576, 18.15], [5.716, 3.592, 21.948], [7.462, 2.467, 21.654], [0.463, 6.258, 23.046], [8.984, 7.848, 15.765], [9.259, 6.328, 19.547], [7.463, 4.995, 21.465], [0.47, 5.231, 19.33], [0.816, 3.854, 17.767], [2.23, 9.258, 19.716], [0.461, -0.251, 21.465], [7.394, 3.268, 18.068], [5.722, 8.843, 21.943], [2.856, 5.575, 12.997], [0.908, 2.553, 15.275], [5.935, 7.943, 16.87], [7.039, 9.3, 15.632], [3.255, 9.623, 15.648], [0.837, 1.43, 18.283], [4.743, 8.387, 12.354], [-0.269, 5.782, 14.676], [8.094, 5.747, 12.825], [8.087, 5.496, 15.089], [3.019, 6.707, 11.308], [5.727, 5.341, 16.184], [3.542, 9.478, 17.51], [1.799, 7.008, 13.731], [7.977, 6.029, 17.46], [10.102, 10.039, 12.043], [4.694, 3.746, 14.947], [4.676, 8.874, 14.82], [0.306, 8.105, 14.522], [0.448, 5.646, 10.802], [6.774, 7.714, 14.119], [2.23, 2.673, 18.427], [2.25, 2.879, 11.874]]}, "run_times": ["melt and quench of 2 cells with the learned potential PET-MAD, 64 runs (166 atoms): 2,570 to 5,156 s each on 4 vCPUs (AMD EPYC, Intel Xeon).", "r²SCAN relaxation, 128 runs (166 atoms): 388 to 4,850 s each on 16 vCPUs (AMD EPYC, Intel Xeon).", "HSE06 single point, 4 runs (166 atoms): 879 to 1,239 s each on 16 vCPUs (AMD EPYC, Intel Xeon)."]}